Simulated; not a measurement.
{"material": "amorphous SiO₂/largely crystalline HfO₂ with an oxide layer of 75% U and 25% B", "family": "dipole layers between amorphous silica and largely crystalline hafnia", "design": {"dopant": "U", "codopant": "B", "share": 25}, "added_cations_1e14_per_cm2": {"B": 1.81, "U": 5.44}, "method": "Learned potentials made this structure. NEP89 quenched the two films, and PET-MAD relaxed them, and then, with every mass set to 25 u, melted the middle of the stack at 5000 K, held it at 3200 K for 4.5 ps, cooled it to 1400 K in 9 ps and then to 100 K, and relaxed it. r²SCAN at 500 eV (PAW, Γ point, dipole correction) then relaxed it for up to 12 steps, towards 0.12 eV/Å. Atoms tagged 0 stayed where the potentials put them, and those tagged 2 moved as one body. The undoped stacks' and crystalline oxides' values were calculated beforehand in the DFT code, with the same PAW files. A threshold shift is the vacuum step of a blank, which is the same stack with a layer of HfO₂, less this stack's.", "check_against_measurements": "This method missed its check: for six elements, differences between mean shifts were 0.32 V off, where 0.25 was allowed and predicting no change gives 0.44. That supports a large change's direction, and not its size. The other quantities are unchecked. No measured shift was compared for B. No measured shift was compared for U.", "limits": "There is no silicon channel, gate metal or fixed charge, and the layer was put at the interface by hand. The potentials have no explicit long-range electrostatics. PET-MAD's energies favour large dipoles more than r²SCAN's do, so it probably exaggerates differences between layers. The slab's free faces can set its gap. The melt's height is fixed by an assumed volume for each oxide, which the added thickness mostly repeats.", "note": "This is one small glass. Its step scatters from glass to glass by 0.6 to 1.2 V, depending on the layer, so only the mean of many is a prediction. A state's shares are as the DFT code divides it among the atoms, and another division would give other shares.", "zero_of_the_shifts": "The blank only adds HfO₂ to HfO₂, which should shift nothing, yet its vacuum step lies 0.26 ± 0.05 V from that of the stack with no layer, for an unknown cause. So the zero of these shifts is unsure by about that much, and those from the blank were mostly more negative than the measured ones.", "threshold_shift_of_all_cells_V": {"mean": -0.336, "standard_error": 0.064, "cells": 117, "mean_from_the_stack_with_no_layer": -0.076}, "r2SCAN": {"vacuum_step_hafnia_less_silica_eV": -0.161, "slab_gap_eV": 0.244, "highest_filled_state_shares": {"Si": 0.0, "O": 0.96, "Hf": 0.04, "U": 0.0, "B": 0.0}, "lowest_empty_state_shares": {"Si": 0.0, "O": 0.09, "Hf": 0.0, "U": 0.91, "B": 0.0}, "threshold_shift_V": -1.243, "largest_force_left_eV_per_angstrom": 0.034, "dopants": {"B": {"effective_coordination_number": 2.93, "oxygen_bond_angstrom": 1.366, "share_of_its_oxygens_on_Si": 0.33, "share_of_its_oxygens_on_Hf": 0.5}, "U": {"effective_coordination_number": 4.01, "oxygen_bond_angstrom": 1.99, "share_of_its_oxygens_on_Si": 0.43, "share_of_its_oxygens_on_Hf": 0.43}}, "Si_O_Si_bridges": 38, "oxygens_on_one_Si": 20, "O_O_bonds": 0}, "structure_from_the_learned_potentials": {"cell_angstrom": [10.5, 10.5, 30.0], "elements": "Si O Si O O Si Si O Si O O O O Si O Si O O O O Si O Si O O Si Si Si O O O O Si O O Si O O O Si O O O Si O Si O O O O O O O Si Si O O O O O O O Si Si Si O Si O O Si O O O Hf O O O Hf Hf O Hf O O O O O O O O O O Hf O O O Hf O O O Hf O O O O O Hf O O O Hf O Hf O Hf Hf O Hf O O O O O Hf Hf O Hf Hf O O O Hf O Hf Hf O O Hf O O O Hf O Hf Hf O O O O U O O O O U U O O O B O O O O O O B O U O O U U O", "tags": "00001100011011111111101000011110101011010100110101001100111000000000110012211121221212212221111111212211222122122122121112221111221221122122211111111111111111111111111111111", "positions_angstrom": [[4.75, 7.036, 8.631], [2.42, 5.132, 5.885], [0.911, 1.338, 6.15], [9.968, 1.146, 5.381], [9.828, 0.838, 14.479], [7.271, 5.606, 9.271], [4.015, 5.354, 6.263], [6.361, 6.863, 8.841], [9.177, 10.267, 5.814], [0.669, 6.139, 8.828], [4.873, 10.432, 16.661], [8.077, 5.046, 7.984], [3.903, 0.296, 11.759], [3.771, 10.432, 13.316], [6.501, 4.448, 10.04], [3.776, 7.535, 13.704], [2.111, 1.623, 10.386], [6.894, 4.06, 21.108], [4.404, 0.772, 9.209], [10.218, 8.493, 9.664], [1.374, 4.749, 9.335], [4.184, 5.686, 7.872], [2.954, 6.839, 10.78], [8.884, 2.545, 8.096], [4.571, 6.675, 5.475], [6.017, 2.934, 6.238], [1.333, 4.062, 6.479], [5.331, 1.211, 15.655], [2.917, 7.081, 12.362], [7.982, 1.47, 12.575], [9.712, 3.71, 15.976], [9.097, 10.41, 7.454], [0.596, 2.114, 10.664], [2.568, 8.235, 5.494], [5.707, 6.451, 16.79], [8.727, 3.839, 7.122], [0.11, 7.887, 13.52], [6.887, 1.441, 9.866], [7.56, 3.459, 6.033], [8.712, 5.502, 11.838], [10.188, 4.301, 6.485], [7.965, 6.495, 12.915], [1.618, 2.688, 5.644], [0.97, 7.788, 8.847], [2.187, 7.992, 9.857], [9.501, 1.079, 12.893], [4.386, 8.223, 7.571], [9.338, 9.264, 16.217], [6.209, 0.022, 7.49], [10.002, 1.09, 9.923], [0.701, 8.116, 7.312], [10.209, 9.089, 5.293], [0.472, 3.663, 10.151], [3.706, 1.369, 10.566], [6.171, 10.5, 5.86], [0.667, 1.459, 7.75], [8.363, 6.254, 10.374], [4.484, 8.983, 13.467], [4.415, 7.121, 10.195], [5.818, 1.536, 5.398], [7.659, 10.104, 5.284], [1.819, 3.884, 8.0], [4.148, 8.184, 5.948], [5.887, 1.155, 8.599], [1.2, 8.951, 6.008], [4.926, 4.071, 5.845], [9.696, 1.158, 8.34], [5.078, 9.391, 5.358], [0.164, 1.993, 12.216], [10.092, 5.283, 15.835], [1.77, 10.483, 6.02], [5.759, 2.565, 7.808], [3.754, 7.98, 17.587], [4.295, 2.423, 24.292], [0.295, 9.427, 22.704], [1.565, 10.385, 16.324], [5.45, 9.392, 19.132], [7.341, 9.366, 19.947], [6.961, 7.673, 23.189], [4.955, 3.974, 19.335], [4.298, 5.922, 24.291], [3.152, 0.674, 24.714], [3.513, 4.91, 17.456], [5.594, 7.672, 24.661], [4.454, 1.037, 14.283], [0.297, 5.925, 22.703], [5.545, 9.426, 22.705], [7.144, 4.952, 18.475], [0.342, 4.173, 24.658], [8.071, 2.423, 22.9], [8.073, 5.924, 22.898], [0.557, 5.885, 20.531], [2.11, 5.749, 19.279], [9.412, 9.304, 19.636], [5.642, 1.519, 18.726], [2.251, 6.761, 17.499], [7.49, 8.209, 18.157], [1.016, 0.819, 20.944], [8.401, 4.174, 24.711], [9.55, 7.893, 17.772], [5.542, 2.425, 22.705], [3.153, 7.674, 24.713], [9.521, 4.451, 20.782], [1.355, 7.666, 21.148], [0.292, 2.422, 22.701], [9.547, 2.422, 24.288], [3.151, 4.174, 24.716], [8.567, 3.952, 11.763], [5.593, 4.172, 24.661], [9.55, 9.422, 24.292], [1.641, 4.041, 21.021], [9.546, 5.922, 24.288], [0.345, 0.674, 24.66], [7.812, 5.611, 20.151], [1.71, 4.174, 23.188], [2.823, 9.424, 22.901], [5.621, 8.479, 17.245], [5.546, 5.923, 22.704], [10.457, 5.576, 14.263], [2.479, 10.064, 19.188], [0.678, 7.63, 16.338], [8.404, 0.675, 24.716], [4.297, 9.424, 24.29], [6.96, 0.674, 23.19], [0.722, 3.289, 18.719], [0.782, 9.383, 20.298], [8.612, 0.549, 16.067], [2.866, 2.255, 17.953], [2.82, 2.424, 22.903], [2.824, 5.922, 22.901], [5.798, 2.442, 20.605], [5.593, 0.675, 24.663], [1.71, 0.673, 23.186], [5.521, 4.44, 17.343], [7.885, 0.401, 18.129], [8.072, 9.424, 22.907], [1.712, 7.674, 23.187], [7.248, 7.56, 20.886], [8.403, 7.671, 24.715], [0.344, 7.675, 24.659], [6.959, 4.174, 23.187], [9.792, 1.484, 17.474], [0.022, 2.639, 20.668], [3.001, 3.846, 19.278], [3.812, 1.976, 20.401], [4.55, 2.664, 10.989], [10.249, 6.183, 11.991], [1.727, 2.609, 15.201], [4.022, 0.544, 18.746], [9.74, 10.039, 12.282], [0.938, 8.061, 18.643], [8.999, 1.816, 19.721], [2.486, 5.335, 10.378], [9.023, 8.417, 11.339], [1.042, 2.874, 16.812], [2.179, 10.218, 13.655], [8.945, 6.339, 16.336], [7.333, 8.954, 11.066], [8.876, 1.244, 18.519], [6.817, 4.618, 15.423], [5.204, 2.654, 16.365], [4.942, 6.478, 14.035], [2.699, 7.721, 14.901], [6.806, 0.651, 21.001], [6.7, 8.291, 15.332], [0.006, 6.539, 13.331], [6.872, 0.881, 15.317], [6.861, 6.418, 14.986], [9.519, 6.457, 19.326], [6.12, 3.828, 12.88], [6.639, 2.825, 11.477], [1.011, 9.191, 15.031], [0.983, 5.212, 16.697]]}, "structure_after_r2SCAN": {"cell_angstrom": [10.5, 10.5, 30.0], "elements": "Si O Si O O Si Si O Si O O O O Si O Si O O O O Si O Si O O Si Si Si O O O O Si O O Si O O O Si O O O Si O Si O O O O O O O Si Si O O O O O O O Si Si Si O Si O O Si O O O Hf O O O Hf Hf O Hf O O O O O O O O O O Hf O O O Hf O O O Hf O O O O O Hf O O O Hf O Hf O Hf Hf O Hf O O O O O Hf Hf O Hf Hf O O O Hf O Hf Hf O O Hf O O O Hf O Hf Hf O O O O U O O O O U U O O O B O O O O O O B O U O O U U O", "tags": "00001100011011111111101000011110101011010100110101001100111000000000110012211121221212212221111111212211222122122122121112221111221221122122211111111111111111111111111111111", "positions_angstrom": [[4.75, 7.036, 8.631], [2.42, 5.132, 5.885], [0.911, 1.338, 6.15], [9.968, 1.146, 5.381], [9.788, 0.659, 14.468], [7.248, 5.588, 9.251], [4.015, 5.354, 6.263], [6.361, 6.863, 8.841], [9.177, 10.267, 5.814], [0.66, 6.136, 8.836], [4.728, 10.07, 16.487], [8.077, 5.046, 7.984], [3.672, 0.054, 11.665], [3.639, 10.236, 13.236], [6.478, 4.416, 10.009], [3.702, 7.376, 13.601], [2.13, 1.685, 10.369], [6.711, 3.651, 20.974], [4.406, 0.786, 9.217], [10.256, 8.434, 9.774], [1.362, 4.737, 9.323], [4.184, 5.686, 7.872], [2.954, 6.801, 10.713], [8.884, 2.545, 8.096], [4.571, 6.675, 5.475], [6.017, 2.934, 6.238], [1.333, 4.062, 6.479], [5.219, 0.877, 15.543], [2.789, 7.023, 12.279], [8.014, 1.476, 12.594], [9.673, 3.422, 15.636], [9.097, 10.41, 7.454], [0.6, 2.114, 10.672], [2.568, 8.235, 5.494], [5.567, 6.09, 16.622], [8.727, 3.839, 7.122], [-0.015, 7.743, 13.369], [6.903, 1.392, 9.853], [7.56, 3.459, 6.033], [8.756, 5.357, 11.729], [10.188, 4.301, 6.485], [8.022, 6.25, 12.882], [1.618, 2.688, 5.644], [0.97, 7.788, 8.847], [2.247, 7.973, 9.772], [9.517, 1.023, 12.898], [4.386, 8.223, 7.571], [9.284, 8.964, 16.114], [6.209, 0.022, 7.49], [10.018, 1.097, 9.92], [0.701, 8.116, 7.312], [10.209, 9.089, 5.293], [0.466, 3.663, 10.157], [3.681, 1.268, 10.598], [6.171, 10.5, 5.86], [0.667, 1.459, 7.75], [8.361, 6.209, 10.345], [4.415, 8.82, 13.396], [4.438, 7.094, 10.206], [5.818, 1.536, 5.398], [7.659, 10.104, 5.284], [1.819, 3.884, 8.0], [4.148, 8.184, 5.948], [5.887, 1.155, 8.599], [1.2, 8.951, 6.008], [4.926, 4.071, 5.845], [9.696, 1.158, 8.34], [5.078, 9.391, 5.358], [0.193, 1.932, 12.234], [10.043, 4.996, 15.651], [1.77, 10.483, 6.02], [5.759, 2.565, 7.808], [3.606, 7.621, 17.434], [4.099, 2.015, 24.167], [0.099, 9.019, 22.578], [1.374, 10.264, 16.363], [5.279, 9.017, 18.973], [7.161, 8.975, 19.838], [6.765, 7.265, 23.064], [4.783, 3.562, 19.214], [4.102, 5.514, 24.166], [2.956, 0.266, 24.588], [3.367, 4.561, 17.365], [5.398, 7.264, 24.536], [4.32, 0.854, 14.175], [0.101, 5.517, 22.578], [5.35, 9.018, 22.58], [6.979, 4.609, 18.376], [0.146, 3.765, 24.533], [7.875, 2.015, 22.775], [7.878, 5.516, 22.773], [0.379, 5.483, 20.431], [1.992, 5.368, 19.241], [9.228, 8.924, 19.498], [5.434, 1.104, 18.614], [2.132, 6.358, 17.487], [7.339, 7.862, 18.012], [0.799, 0.423, 20.798], [8.206, 3.766, 24.586], [9.387, 7.528, 17.686], [5.347, 2.017, 22.58], [2.958, 7.266, 24.588], [9.344, 4.054, 20.654], [1.155, 7.26, 21.031], [0.096, 2.014, 22.576], [9.351, 2.014, 24.163], [2.955, 3.766, 24.591], [8.634, 3.811, 11.559], [5.397, 3.764, 24.536], [9.354, 9.014, 24.166], [1.453, 3.62, 20.895], [9.35, 5.514, 24.163], [0.149, 0.266, 24.535], [7.653, 5.219, 20.069], [1.514, 3.766, 23.062], [2.628, 9.016, 22.776], [5.477, 8.127, 17.1], [5.35, 5.515, 22.579], [10.578, 5.433, 14.158], [2.359, 9.61, 19.174], [0.624, 7.364, 16.242], [8.208, 0.267, 24.591], [4.101, 9.016, 24.165], [6.764, 0.266, 23.065], [0.608, 2.883, 18.593], [0.59, 8.983, 20.213], [8.447, 0.202, 15.947], [2.73, 1.873, 17.776], [2.625, 2.016, 22.778], [2.628, 5.514, 22.776], [5.622, 2.044, 20.504], [5.398, 0.267, 24.538], [1.514, 0.265, 23.061], [5.372, 4.084, 17.268], [7.709, 0.058, 17.956], [7.876, 9.016, 22.782], [1.516, 7.265, 23.062], [7.076, 7.172, 20.752], [8.207, 7.263, 24.59], [0.148, 7.267, 24.534], [6.764, 3.765, 23.062], [9.511, 1.313, 17.301], [-0.166, 2.238, 20.541], [2.82, 3.436, 19.179], [3.599, 1.583, 20.251], [4.603, 2.431, 11.23], [10.297, 6.013, 11.876], [1.707, 2.399, 15.08], [3.821, 0.149, 18.621], [9.706, 10.01, 12.199], [0.77, 7.667, 18.551], [8.77, 1.483, 19.582], [2.526, 5.294, 10.311], [9.074, 8.275, 11.464], [0.886, 2.477, 16.647], [2.07, 10.012, 13.678], [8.858, 6.017, 16.137], [7.405, 8.875, 11.3], [8.64, 0.962, 18.366], [6.708, 4.256, 15.364], [5.145, 2.294, 16.297], [4.822, 6.262, 13.873], [2.608, 7.566, 14.782], [6.613, 0.252, 20.863], [6.627, 7.905, 15.208], [0.018, 6.376, 13.222], [6.732, 0.495, 15.127], [6.728, 6.031, 14.853], [9.346, 6.078, 19.207], [6.272, 3.924, 12.8], [6.682, 2.792, 11.444], [0.963, 8.956, 15.069], [0.836, 4.886, 16.64]]}, "run_times": ["melt and quench of 2 cells with the learned potential PET-MAD, 64 runs (173 atoms): 2,401 to 6,276 s each on 4 vCPUs (AMD EPYC, Intel Xeon).", "r²SCAN relaxation, 126 runs (173 atoms): 574 to 7,458 s each on 16 vCPUs (AMD EPYC, Intel Xeon).", "HSE06 single point, 4 runs (173 atoms): 693 to 2,666 s each on 16 vCPUs (AMD EPYC, Intel Xeon)."]}